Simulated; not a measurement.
{"formula": "MgRuAs", "space_group": "Pnma", "property": "orbital make-up of the electronic states", "method": {"name": "r²SCAN, with Löwdin's projections of the states", "program": "our DFT code", "known_error": "In our tests on 61 crystals, our DFT code and VASP agreed within 0.05 eV on a centre and 1 point on a share nine times in ten, but another choice of orbitals often changes a share by 10 to 60% of itself, and typically moves a centre by 0.1 eV, or by 0.3 for an early metal's d and 0.7 for a metal's p."}, "notes": ["Our DFT code projects the states on free atoms' orbitals, made orthogonal by Löwdin's method, and our own script averages over energy, so counts and shares are approximate.", "A shell's centre is the mean energy of the middle 80% of its filled states, over all its element's atoms, and its marks are the means around their 10% and 90% points. Its count includes its share of the bonds, so a formally empty shell has one too.", "Energies are from the Fermi level, and states are counted down to −12 eV, or −17 for As 4s and As 4p. A shell may have gaps between its marks, so its centre is a mean and needn't be a level. Weight in a distant band can pull a mark far out, and the centre too.", "Densities of states are of both spins, and are converged to about 5%, except beside narrow peaks and in dips. Those at the Fermi level are averaged over about 0.1 eV, so beside a steep edge they take in its tail.", "The rest of the states lies in shells that aren't named, such as most elements' outer s, or in no orbital, as between the atoms. Most metals' empty p shells aren't projected on, so their neighbours' counts and shares take in part of that weight."], "values": {"filled_shells": {"Ru 4d": {"electrons_per_atom": 7.6, "centre_eV": -2.5, "lower_mark_eV": -5.2, "upper_mark_eV": -0.8}, "As 4s": {"electrons_per_atom": 1.6, "centre_eV": -12.36, "lower_mark_eV": -13.0, "upper_mark_eV": -8.1}, "As 4p": {"electrons_per_atom": 3.9, "centre_eV": -4.76, "lower_mark_eV": -6.5, "upper_mark_eV": -1.8}}, "states_at_the_fermi_level_per_eV_per_atom": 0.44, "mean_states_per_eV_per_atom_in_ranges_from_the_fermi_level": {"−1.5 to 0 eV": 0.65, "−0.3 to 0 eV": 0.55, "0 to 0.3 eV": 0.38, "0 to 1.5 eV": 0.4}, "shares_at_the_fermi_level_percent": {"Ru 4d": 64, "As 4p": 21, "As 4s": 3, "the rest": 12}, "states_at_the_fermi_level_per_eV_per_atom_of_its_element": {"Ru 4d": 0.84, "As 4s": 0.038, "As 4p": 0.28}}, "structure": {"cell": {"a": 6.636, "b": 4.058, "c": 7.176}, "sites": [["Mg", "4c", 0.0157, 0.25, 0.1665], ["Ru", "4c", 0.1516, 0.25, 0.5424], ["As", "4c", 0.2904, 0.25, 0.8638]], "relaxed_in": "r²SCAN", "starting_structure": "a calculated one from the Alexandria database"}, "ground_state": {"method": "r²SCAN", "program": "our DFT code", "energy_above_hull_meV_per_atom": 56, "magnetic_order": "none"}, "notes_on_the_results": {"notes": ["Within 1.5 eV of the Fermi level the density of states, per eV and atom and averaged over about 0.1 eV, is highest (1.17) at −1.40 eV. It stays above half of that from −2.28 to −0.83 eV, which reaches beyond those 1.5 eV. Within 1.5 eV of the Fermi level it is lowest (0.25) at +0.55 eV."]}, "run_times": {"this_property": ["Our DFT code, r²SCAN single point with density of states (12 atoms, 270 k-points, 1,440-point k-mesh for the density of states): 27 s on 16 vCPUs (AMD EPYC)."]}}